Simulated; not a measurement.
{"formula": "Sc5ZrAg4", "space_group": "P4/mmm", "property": "orbital make-up of the electronic states", "method": {"name": "r²SCAN, with Löwdin's projections of the states", "program": "our DFT code", "known_error": "In our tests on 61 crystals, our DFT code and VASP agreed within 0.05 eV on a centre and 1 point on a share nine times in ten, but another choice of orbitals often changes a share by 10 to 60% of itself, and typically moves a centre by 0.1 eV, or by 0.3 for an early metal's d and 0.7 for a metal's p."}, "notes": ["Our DFT code projects the states on free atoms' orbitals, made orthogonal by Löwdin's method, and our own script averages over energy, so counts and shares are approximate.", "A shell's centre is the mean energy of the middle 80% of its filled states, over all its element's atoms, and its marks are the means around their 10% and 90% points. Its count includes its share of the bonds, so a formally empty shell has one too.", "Energies are from the Fermi level, and states are counted down to −12 eV, or −17 for Sc 3d and Zr 4d. A shell may have gaps between its marks, so its centre is a mean and needn't be a level. Weight in a distant band can pull a mark far out, and the centre too.", "Densities of states are of both spins, and are converged to about 5%, except beside narrow peaks and in dips. Those at the Fermi level are averaged over about 0.1 eV, so beside a steep edge they take in its tail.", "The rest of the states lies in shells that aren't named, such as most elements' outer s, or in no orbital, as between the atoms. Most metals' empty p shells aren't projected on, so their neighbours' counts and shares take in part of that weight.", "The d shell of Sc is wide enough to take in part of the neighbours' states, so its weight in the filled states and at the Fermi level can be too high."], "values": {"filled_shells": {"Sc 3d": {"electrons_per_atom": 1.8, "centre_eV": -1.52, "lower_mark_eV": -5.1, "upper_mark_eV": -0.2}, "Zr 4d": {"electrons_per_atom": 3.3, "centre_eV": -0.97, "lower_mark_eV": -2.1, "upper_mark_eV": -0.2}, "Ag 4d": {"electrons_per_atom": 9.7, "centre_eV": -5.37, "lower_mark_eV": -5.8, "upper_mark_eV": -4.7}}, "states_at_the_fermi_level_per_eV_per_atom": 0.81, "mean_states_per_eV_per_atom_in_ranges_from_the_fermi_level": {"−1.5 to 0 eV": 0.76, "−0.3 to 0 eV": 0.82, "0 to 0.3 eV": 0.91, "0 to 1.5 eV": 1.1}, "shares_at_the_fermi_level_percent": {"Sc 3d": 55, "Zr 4d": 16, "Ag 4d": 3, "the rest": 26}, "states_at_the_fermi_level_per_eV_per_atom_of_its_element": {"Sc 3d": 0.89, "Zr 4d": 1.29, "Ag 4d": 0.056}}, "structure": {"cell": {"a": 3.36, "c": 18.332}, "sites": [["Sc", "1a", 0, 0, 0], ["Sc", "2g", 0, 0, 0.1905], ["Sc", "2g", 0, 0, 0.3828], ["Zr", "1d", 0.5, 0.5, 0.5], ["Ag", "2h", 0.5, 0.5, 0.0945], ["Ag", "2h", 0.5, 0.5, 0.2865]], "relaxed_in": "r²SCAN", "starting_structure": "a calculated one from the Alexandria database"}, "ground_state": {"method": "r²SCAN", "program": "our DFT code", "energy_above_hull_meV_per_atom": 17, "magnetic_order": "none"}, "notes_on_the_results": {"notes": ["Within 1.5 eV of the Fermi level the density of states, per eV and atom and averaged over about 0.1 eV, is highest (1.80) at +0.55 eV. It stays above half of that from +0.12 to +0.78 eV. Within 1.5 eV of the Fermi level it is lowest (0.43) at the lower end of that range."]}, "run_times": {"this_property": ["Our DFT code, r²SCAN single point with density of states (10 atoms, 363 k-points, 1,600-point k-mesh for the density of states): 24 s on 16 vCPUs (AMD EPYC)."]}}